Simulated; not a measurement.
{"step": "cyclo[C(CCH)CHCHCHCH]* → cyclo[C(CCH)CCHCHCH]* + H*", "face": "IrAl(110)", "about": "Part of a network of reactions for the thermal atomic layer deposition of IrAl on itself. The slab was cut from the crystal at rev-vdW-DF2's lattice (a = 3.006 Å), and is 6.5 Å thick, with its lowest 50% of atoms held and Al and Ir outermost. In rev-vdW-DF2 it had the lowest surface energy, by only 1 to 3%, of 8 endings of 5 low-index faces that aren't polar, each in its smallest cell, at chemical potentials midway between those of the film's equilibria with its two neighbouring solids. In rev-vdW-DF2's tests of this slab with Cl, CO and an adatom, a finer k-mesh than the energies' moved an energy of adsorption by up to 0.04 eV (2.2%), a wider cell (where the site was the same) by 0.02 eV (1.0%), and more held layers by 0.08 eV (4.1%), where the percentages are of those energies' mean size.", "method": "Plane-wave PAW DFT in our DFT code. rev-vdW-DF2 made the structures and vibrations, from starts that learned potentials proposed, and r²SCAN+rVV10, optB88-vdW and RPBE are single points on those structures. optB88-vdW is close kin to rev-vdW-DF2, so their agreement shows little, and RPBE has no dispersion, so it binds large fragments too weakly. A star marks what is adsorbed. Each fragment is alone in its cell on a clean face, where a film that grows is crowded and rough. Energies are electronic, with no zero-point energy unless they say so. The slab is Al32Ir32, with its lowest 32 atoms held, in a cell of 1.02 nm² by 25 Å, with a dipole correction. Its k-mesh is 2×2 shifted for structures and 3×3 for energies, which are extrapolated from a Gaussian smearing of 0.2 eV. Each energy had a search for lower electronic states. rev-vdW-DF2's also tested for a magnet, and the other methods have spin only where it found one. Wavenumbers are with the slab held still, so by the reduced mass the stretch of a bond to one of its atoms is too low, by up to about half where that atom is much the lighter. Reactants and products are each at their lowest found, and apart, from runs that aren't among those timed here. Atoms count as bonded within 1.22 times the sum of their covalent radii plus 0.1 Å, and hollows of different stacking aren't told apart.", "search": "The learned potential PET-MAD began 18 scans and 40 guesses with the bonds half made, and refined the lowest, which it also tried at 24 other places. Another learned potential climbed from 32 copies of the lowest tops. DFT tried 2 of the lowest paths, and a lower one may exist. Moves between sites and conformers are taken to be faster than the step. One calculator jumped between all these structures, which is the likely cause of any warning on its trajectory's energy.", "known_errors": ["Against 15 barriers of small molecules on Ru, Rh, Ir and NiAl, derived from measurements (three are those of functionals that match molecular beams, one of them RPBE), the mean absolute error was 0.41 eV (46% of the mean size) in rev-vdW-DF2, 0.50 (55%) in r²SCAN+rVV10, 0.35 (39%) in optB88-vdW and 0.16 (18%) in RPBE. On average rev-vdW-DF2 put the 7 from the gas 0.56 eV (77%) too low, the 5 splittings on the surface 0.29 eV (31%) too low and the 3 recombinations 0.28 eV (22%) too high. In rev-vdW-DF2, 29 differences between them of over 0.2 eV (0.87 on average) were 58% off, and 86% had the right sign. So rev-vdW-DF2 missed our pass mark (0.2 eV and 25%, with differences under 50% off and 85% right in sign). RPBE met it. Trends between faces are barely tested. No measured case had a halogen, a precursor or a large ligand, or was on Mo or a silicide.", "A random 162 steps were searched again on PET-MAD alone, about three times as hard and from another seed. In rev-vdW-DF2 its top was over 0.1 eV lower (about 14% of a typical barrier) in 24, and that much higher in 11. Only 10 of the lower ones were converged saddles that lead to the products, and those were at most 0.5 eV lower.", "As a test of the program alone, VASP made r²SCAN+rVV10 single points on the same structures for 1099 steps of smaller fragments without spin. Its barriers differed from our DFT code's by a mean 0.004 eV (0.6% of their mean size), and by at most 0.03."], "outcome": "The top is a saddle that was converged on DFT's forces, with a negative curvature along its mode. DFT relaxations from its two sides gave the structures before and after it. Those could stop at 0.05 eV/Å, so either may be a shelf and no true minimum.", "top_above_the_reactants_eV": {"rev-vdW-DF2": 0.55, "r²SCAN+rVV10": 0.51, "optB88-vdW": 0.62, "RPBE": 0.5, "range": "0.12 eV, 22% of their mean size (0.11 eV without RPBE)"}, "reaction_energy_eV": {"rev-vdW-DF2": -0.1, "r²SCAN+rVV10": -0.16, "optB88-vdW": -0.07, "RPBE": -0.16, "range": "0.09 eV, 73% of their mean size (0.09 eV without RPBE)", "signs": "agree"}, "rates": {"about": "By transition-state theory, at kT/h over the highest in free energy of the top and the two sides, with no tunnelling, diffusion or count of equivalent paths. Where two fragments meet, a constant is per site, and is to be multiplied by both coverages. The adsorbate's atoms vibrate harmonically on a rigid slab, with imaginary modes and those under 50 cm⁻¹ raised to that, which understates the entropy of what is loosely bound.", "°C": [200, 300, 400], "forward": {"rev-vdW-DF2_zero_point_change_to_the_top_eV": -0.15, "rev-vdW-DF2_prefactor_over_the_top_at_300_°C_per_s": "6.8e+12", "log10_rate_constant_per_s": {"rev-vdW-DF2": [8.5, 9.3, 9.9], "r²SCAN+rVV10": [8.9, 9.7, 10.2], "optB88-vdW": [7.7, 8.7, 9.4], "RPBE": [9.1, 9.8, 10.3], "range": [1.4, 1.1, 0.9], "range_without_RPBE": [1.2, 1.0, 0.8]}}, "backward": {"rev-vdW-DF2_zero_point_change_to_the_top_eV": -0.01, "rev-vdW-DF2_prefactor_over_the_top_at_300_°C_per_s": "3.5e+12", "log10_rate_constant_per_s": {"rev-vdW-DF2": [5.7, 6.9, 7.8], "r²SCAN+rVV10": [5.6, 6.8, 7.6], "optB88-vdW": [5.3, 6.6, 7.5], "RPBE": [5.6, 6.8, 7.7], "range": [0.4, 0.3, 0.3], "range_without_RPBE": [0.4, 0.3, 0.3]}}}, "in_rev-vdW-DF2": {"apart": {"cyclo[C(CCH)CHCHCHCH]*": "C to 2 Al and 1 Ir (×2); C to 1 Ir (×2)", "cyclo[C(CCH)CCHCHCH]*": "C to 2 Al and 1 Ir (×2); C to 1 Ir; C to 1 Al and 1 Ir; C to 1 Al", "H*": "H to 1 Ir"}, "along_the_path": {"before": {"eV_against_the_top_on_the_structures_mesh": -0.6, "parting_C5–H6_Å": 1.1, "bonded": "C to 2 Al and 1 Ir (×2); C to 1 Ir (×2)"}, "top": {"eV_against_the_top_on_the_structures_mesh": 0.0, "parting_C5–H6_Å": 1.53, "bonded": "C to 2 Al and 1 Ir (×2); C to 1 Ir; C to 1 Al and 1 Ir; H to 1 Ir"}, "after": {"eV_against_the_top_on_the_structures_mesh": -0.31, "parting_C5–H6_Å": 2.3, "bonded": "C to 2 Al and 1 Ir (×2); C to 1 Ir; C to 1 Al and 1 Ir; H to 1 Ir; C to 1 Al"}}, "at_the_top": {"bonds_to_the_slab_Å": {"C1–Ir(s)": [2.14], "C1–Al(s)": [2.25, 2.42], "C3–Ir(s)": [2.07], "C3–Al(s)": [2.21, 2.4], "C4–Ir(s)": [2.28], "C5–Ir(s)": [2.15], "C5–Al(s)": [2.33], "H6–Ir(s)": [1.67]}, "own_bonds_Å": {"C1–C3": 1.38, "C3–C4": 1.44, "C4–C5": 1.51, "C5–C7": 1.41, "C7–C9": 1.43, "C4–C11": 1.44, "C9–C11": 1.38}, "bader_charge_e": -1.38, "bader_charges_e": {"C1": -0.43, "C3": -0.56, "C4": -0.06, "C5": -0.37, "C7": -0.14, "C9": -0.02, "C11": -0.04}, "work_function_eV": {"clean": 5.22, "with_it": 4.5}, "d_band_centre_of_the_bonded_atoms_when_clean_eV": -1.69, "largest_move_of_a_slab_atom_Å": 0.25, "wavenumbers_cm-1": "822i 84 141 174 230 239 296 344 421 501 512 546 573 604 671 721 759 807 831 881 889 1023 1043 1093 1113 1163 1217 1314 1365 1456 1494 1872 2998 3115 3126 3140", "structure_Å": "C1 0.00 0.00 1.42; H2 -0.45 0.10 2.41; C3 1.09 -0.84 1.31; C4 1.91 -1.82 1.98; C5 1.77 -3.28 1.66; H6 0.30 -3.67 1.54; C7 2.66 -3.94 2.54; H8 2.78 -5.02 2.62; C9 3.32 -2.97 3.36; H10 4.07 -3.21 4.11; C11 2.89 -1.70 3.03; H12 3.21 -0.76 3.47; Al(s) 1.58 1.07 -0.08; Al(s) -0.41 -1.54 -0.16; Ir(s) -1.07 0.96 -0.16; Ir(s) 2.32 -1.47 -0.24; Al(s) 3.32 -3.98 0.07; Ir(s) 0.66 -3.88 -0.07"}}, "run_times": ["a search for a fragment's poses with the learned potential PET-MAD (76 atoms): 359 s on 16 vCPUs (AMD EPYC).", "a search for a step's saddles with the learned potential PET-MAD (76 atoms): 850 s on 16 vCPUs (Intel Xeon).", "rev-vdW-DF2 search for a saddle and its ends in our DFT code, with the learned potential PET-MAD choosing the steps (76 atoms): 359 s on 16 vCPUs (AMD EPYC).", "rev-vdW-DF2 relaxation of a slab in our DFT code (64 atoms): 18 s on 16 vCPUs (AMD EPYC).", "rev-vdW-DF2 single point on a slab in our DFT code, with a search for lower electronic states, 3 runs (64 to 76 atoms): 13 to 619 s each on 16 vCPUs (AMD EPYC, Intel Xeon).", "r²SCAN+rVV10 single point on a slab in our DFT code, with a search for lower electronic states, 2 runs (64 to 76 atoms): 79 to 98 s each on 16 vCPUs (AMD EPYC).", "optB88-vdW single point on a slab in our DFT code, with a search for lower electronic states, 2 runs (64 to 76 atoms): 30 to 53 s each on 16 vCPUs (AMD EPYC, Intel Xeon).", "RPBE single point on a slab in our DFT code, with a search for lower electronic states, 2 runs (64 to 76 atoms): 19 to 93 s each on 16 vCPUs (AMD EPYC, Intel Xeon).", "searches for saddles and their ends with a learned potential, and not DFT (76 atoms): 21 s on one shared H100.", "rev-vdW-DF2 force constants of an adsorbate by finite differences in our DFT code, 2 runs (76 atoms): 764 to 935 s each on 16 vCPUs (Intel Xeon)."]}